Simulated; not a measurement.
{"formula": "TiTa2Se6", "space_group": "C2/m", "property": "electric field gradients and quadrupole couplings", "method": {"name": "r²SCAN+rVV10", "program": "dft", "known_error": "In our tests on 74 crystals, 83 quadrupole couplings of various elements lay typically 10% from the measured ones, and within 25% four times in five, though small ones can be far off."}, "notes": ["The gradients are for atoms at rest. Vzz is the tensor's principal value of largest size. A coupling is the size of eQVzz/h, for the isotope's tabulated quadrupole moment Q (Stone, IAEA, INDC(NDS)-0833, 2021). A site's number counts its element's sites in the structure's order.", "Spin–orbit coupling is left out, which can move the gradients at and beside Ta. In our tests it moved some heavy elements' by next to nothing, and Bi's in Bi₂Se₃ by over half."], "caution": "Some of these results are doubtful; see the notes after them.", "values": {"sites": {"Ti": {"Vzz_1e21_V_per_m2": -3.18, "asymmetry": 0.19, "Vzz_axis": "at 54° to its shortest bond (to Se)", "isotope": "49Ti", "quadrupole_coupling_size_MHz": 19.0, "highest_NQR_line_MHz": 4.05}, "Ta": {"Vzz_1e21_V_per_m2": -16.4, "asymmetry": 0.07, "isotope": "181Ta", "quadrupole_coupling_size_MHz": 1253, "highest_NQR_line_MHz": 268}, "Se1": {"Vzz_1e21_V_per_m2": -3.38, "asymmetry": 0.18}, "Se2": {"Vzz_1e21_V_per_m2": -2.13, "asymmetry": 0.33}, "Se3": {"Vzz_1e21_V_per_m2": -3.1, "asymmetry": 0.12}}}, "structure": {"cell": {"a": 16.312, "b": 3.503, "c": 7.545, "beta": 109.13}, "sites": [["Ti", "2a", 0, 0, 0], ["Ta", "4i", 0.3347, 0, 0.6671], ["Se", "4i", 0.1656, 0, 0.0813], ["Se", "4i", 0.1665, 0, 0.5873], ["Se", "4i", 0.5001, 0, 0.7528]], "relaxed_in": "r²SCAN+rVV10", "starting_structure": "a calculated one from the Alexandria database"}, "ground_state": {"method": "r²SCAN+rVV10", "program": "dft", "energy_above_hull_meV_per_atom": 19, "magnetic_order": "none"}, "notes_on_the_results": {"notes": ["At Ta, Se1, Se2 and Se3, a coarser mesh of k-points may change the gradient by up to a quarter, or by 0.04 × 10²¹ V/m² where it is small."]}, "run_times": {"this_property": ["r²SCAN+rVV10 single point with electric field gradients, 2 runs (9 atoms): 28 s (972 k-points) and 44 s (2,112 k-points) on 16 vCPUs (AMD EPYC)."]}}